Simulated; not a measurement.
{"formula": "Nb15Rh", "space_group": "Pm-3m", "property": "relaxed structure and formation energy", "method": {"name": "r²SCAN", "program": "dft", "known_error": "On alloys and other crystals with few anions or none in our tests, it missed measured formation enthalpies by 0.05 eV per atom and volumes by 1.5% on average. Its competing phases and elements may have used any of our builds. Put on one zero, their energies agreed within 0.13 meV per atom in nine of ten, but about one magnetic run in fifty ended in another state."}, "notes": ["A learned potential took the relaxation's first steps, and DFT finished it. No distortion of lower symmetry was looked for, except any that an order of spins or orbitals brings, so the crystal may be unstable against one.", "The hull is built from a list of measured and predicted phases of these elements, in the same method. Most of those were relaxed by a learned potential and then loosely by DFT, which in a few left the potential's cell as it was.", "In our tests the cohesive energies of 22 transition metals missed by 0.4 eV per atom on average, and a compound carries its elements' errors in proportion.", "The states at the Fermi level are averaged over about 0.1 eV.", "A label such as Nb1 counts that element's sites, in the structure's order.", "The formation energy is relative to bcc Nb and fcc Rh.", "Our list of phases has no other structure of this formula, so none was compared."], "values": {"formation_energy_eV_per_atom": -0.091, "energy_above_hull_meV_per_atom": 0, "cohesive_energy_eV_per_atom": 6.46, "band_gap_eV": 0.0, "states_at_fermi_level_per_eV_per_atom": 1.04, "unenhanced_sommerfeld_coefficient_mJ_per_K2_per_mol_of_atoms": 2.46, "density_g_per_cm3": 8.79, "volume_Å3_per_atom": 17.67, "magnetic_order": "none", "dimensions_of_bonding": 3, "is_polar": false, "nearest_neighbours_Å": {"Nb–Rh": 2.82, "Nb–Nb": 2.84}, "neighbours": {"Nb1": "14 Nb (8 at 2.86 and 6 at 3.28 Å)", "Nb2": "12 Nb (8 at 2.84 and 4 at 3.28 Å) and 2 Rh at 3.28 Å", "Nb3": "14 Nb (8 at 2.85 and 6 at 3.28 Å)", "Nb4": "1 Rh at 2.82 Å and 13 Nb (7 at 2.84 to 2.86 and 6 at 3.26 to 3.30 Å)", "Rh": "14 Nb (8 at 2.82 and 6 at 3.28 Å)"}, "lowest_mixture_of_other_formulas": [{"formula": "Nb8Rh", "space_group": "I4/mmm", "share_of_atoms": 0.562, "formation_energy_eV_per_atom": -0.157, "structure_is_from": "OQMD"}, {"formula": "Nb", "share_of_atoms": 0.438}], "energy_above_that_mixture_meV_per_atom": -3}, "structure": {"cell": {"a": 6.563}, "sites": [["Nb", "1a", 0, 0, 0], ["Nb", "3c", 0, 0.5, 0.5], ["Nb", "3d", 0.5, 0, 0], ["Nb", "8g", 0.2516, 0.2516, 0.2516], ["Rh", "1b", 0.5, 0.5, 0.5]], "relaxed_in": "r²SCAN", "before_relaxation": {"source": "a guess, made by putting other elements into another crystal's structure, and relaxing or resizing it with learned potentials", "space_group": "Pm-3m", "cell": {"a": 6.587}, "sites": [["Nb", "1a", 0, 0, 0], ["Nb", "3c", 0, 0.5, 0.5], ["Nb", "3d", 0.5, 0, 0], ["Nb", "8g", 0.2529, 0.2529, 0.2529], ["Rh", "1b", 0.5, 0.5, 0.5]]}}, "notes_on_the_results": {"notes": ["The relaxed crystal is itself among the listed phases, one built by analogy with a form of Nb₁₄MoRh.", "No lower state came from starting with parallel or opposed spins."]}, "run_times": {"relaxation_and_ground_state": ["The learned potential PET-MAD, first guess at the structure, which DFT may not use (16 atoms): 8 s on 4 vCPUs (AMD EPYC).", "r²SCAN single point, 13 runs (16 atoms): from 8 s (108 k-points, light settings) to 41 s (686 k-points) on 4 vCPUs (AMD EPYC), summing to 3.5 min.", "r²SCAN relaxation (16 atoms, 128 k-points, 5 steps): 10 s on 16 vCPUs (AMD EPYC).", "r²SCAN single point with band energies (16 atoms, 256 k-points, bands at 48 k-points): 9 s on 16 vCPUs (AMD EPYC).", "Together these used 20 vCPU-minutes."]}}